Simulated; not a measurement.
{"material": "K₀.₅Na₀.₅TaO₃/AgTaO₃ on GdScO₃(001)", "family": "junctions of perovskite oxides", "design": {"substrate": "GdScO3", "face": "001", "first": "K0.5Na0.5TaO3", "second": "AgTaO3"}, "junction": "K₀.₅Na₀.₅TaO₃/AgTaO₃ on GdScO₃(001)", "structure": "perovskite", "substrate": "GdScO₃", "face": "(001)", "method": {"program": "dft", "version": "0.2.0 for most permittivities and relaxations of superlattices", "settings": "PAW at 520 eV. Each layer is relaxed in r²SCAN as a strained bulk crystal. Its band edges are those of a dielectric-dependent hybrid, which is PBE0 with its share of exact exchange set once to the inverse of the layer's electronic permittivity in r²SCAN. r²SCAN adds the shifts from a finer k-mesh and from spin–orbit coupling. The potentials at the atoms of an r²SCAN superlattice line up the two layers, whose middles are held while the interfaces relax, and the barriers are the mean of its two interfaces'."}, "check_against_measurements": {"summary": "The barrier for holes was compared with five measured junctions (Schafranek et al., 2011; Treske et al., 2015; Baniecki et al., 2017; Kim et al., 2019; Hoffmann et al., 2026), which are too few for a verdict. Two of the five are photoemission values that their authors think 0.3 and 0.4 eV too small, and two more junctions were left out since laboratories disagree. Its mean error was 0.58 eV in a value, more than the measured values' mean size of 0.34 eV, and 0.43 eV in a change between two junctions, which beats predicting no change (0.73 eV) only through one of the five. Two barriers calculated as 1.1 eV were measured as 0.16 and 0.30 eV, and one calculated as −0.54 eV as 0.15 eV. HSE06, which hadn't been chosen beforehand, did better on the same five, with 0.37 eV in a value and 0.16 eV in a change. The barrier for electrons did worse than predicting no change, with a mean error of 1.2 eV on six junctions, whose values were derived from valence offsets and gaps, or from tunnelling fits that their authors call underestimates (Kim et al., 2017 and 2019; Cho et al., 2021). Alloys and the gaps are unchecked.", "properties": {"barrier for holes": {"bar": "missed, with too few cases, an error in a change of 0.43 eV, against a bar of 0.35 and 0.73 for predicting no change, and an error in a value of 0.58 eV, against a bar of 0.17", "least_change_taken_as_resolved": "0.75 eV"}}, "failed": {"barrier for electrons": "an error in a change of 0.83 eV, against a bar of 0.13 and 0.27 for predicting no change"}}, "warnings": "An alloy is one small ordered cell, the interfaces are undoped, and the atoms don't vibrate. Whether a layer could be grown, or would relax its strain, separate or take another structure, is untested. Each bulk layer keeps a centre of inversion, so a ferroelectric is calculated unpolarised. The superlattice's free planes can polarise. In five junctions with a titanate, barring their moves in the plane changed the r²SCAN line-up by up to 0.05 eV. Relaxed in the DFT code's r²SCAN, eleven alloys' lattice constants lay from 0.1% below to 0.8% above the interpolated ones, so an alloy's strains can be out by that much. Two B cations in equal amounts are in rock-salt order, whose gap may be far from a random alloy's. The layers share an AO plane at one interface and a BO₂ plane at the other, and the barriers are the mean of the two. Those planes leave no charge even where the cations' valences differ, so any electron gas is left out.", "definitions": "The barrier for electrons is the second layer's conduction edge less the first's, and that for holes is the first's valence edge less the second's. Of the four methods, the last is the result, and the only one that the check against measurements speaks of. The substrate only sets the lattice in the plane. Strain is positive under tension, against a lattice that in an alloy is interpolated linearly between calculated ones.", "barriers_from_the_first_layer_into_the_second_eV": {"r²SCAN": {"electrons": 0.012, "holes": -0.436}, "HSE06": {"electrons": 0.035, "holes": -0.308}, "dielectric-dependent hybrid": {"electrons": -0.073, "holes": -0.585}, "that hybrid with spin–orbit coupling": {"electrons": 0.058, "holes": -0.69}}, "calculated_alignment": "between straddling and staggered, as one barrier is under 0.1 eV", "layers": [{"material": "K₀.₅Na₀.₅TaO₃", "is_an_ordered_model_of_an_alloy": true, "strains_along_the_cell_vectors_in_the_plane_percent": [0.61, 0.61], "principal_strains_in_the_plane_percent": [0.61, 0.61], "strain_along_the_growth_percent": 0.83, "mean_bonds_A": {"Ta–O": 1.982}, "mean_B_O_B_angles_degrees": {"in the plane": 179.0, "across the plane": 180.0}, "electronic_permittivity_r2scan": 4.78, "share_of_exact_exchange": 0.209, "orbitals_of_the_edges_r2scan": {"valence": {"O 2p": 1.0}, "conduction": {"Ta 5d": 0.999}}, "gap_eV": {"r²SCAN": 2.718, "HSE06": 3.673, "dielectric-dependent hybrid": 4.06, "that hybrid with spin–orbit coupling": 3.912}, "structure_before_relaxing_A": {"symbols": ["O", "O", "O", "O", "O", "O", "O", "O", "O", "O", "O", "O", "Ta", "Ta", "Ta", "Ta", "K", "Na", "K", "Na"], "cell": [[5.601, 0.0, 0.0], [0.0, 5.601, 0.0], [0.0, 0.0, 7.84429]], "positions": [[1.260225, 1.540275, -0.196105], [4.060725, 1.260225, 0.196105], [1.540275, 4.340775, -0.196105], [4.340775, 4.060725, 0.196105], [0.280053, 0.0, 1.961072], [2.520447, 2.8005, 1.961072], [1.260225, 1.540275, 4.11825], [4.060725, 1.260225, 3.72604], [1.540275, 4.340775, 4.11825], [4.340775, 4.060725, 3.72604], [-0.280053, 0.0, 5.883217], [3.080553, 2.8005, 5.883217], [0.0, 0.0, 0.0], [2.8005, 2.8005, 0.0], [0.0, 0.0, 3.922145], [2.8005, 2.8005, 3.922145], [2.8005, 0.0, 1.961072], [0.0, 2.8005, 1.961072], [2.8005, 0.0, 5.883217], [0.0, 2.8005, 5.883217]]}, "structure_after_relaxing_A": {"symbols": ["O", "O", "O", "O", "O", "O", "O", "O", "O", "O", "O", "O", "Ta", "Ta", "Ta", "Ta", "K", "Na", "K", "Na"], "cell": [[5.601, 0.0, 0.0], [0.0, 5.601, 0.0], [0.0, 0.0, 7.938653]], "positions": [[1.388166, 1.412317, 7.938571], [4.212472, 1.411958, -0.000413], [1.388528, 4.189042, 7.939065], [4.212834, 4.188683, 8.1e-05], [-0.00078, -0.000124, 1.984663], [2.800655, 2.799954, 1.984663], [1.388166, 1.412317, 3.969408], [4.212472, 1.411958, 3.969739], [1.388528, 4.189042, 3.968914], [4.212834, 4.188683, 3.969245], [5.60178, 0.000124, 5.95399], [2.800345, 2.801046, 5.95399], [-0.0, 0.0, 0.0], [2.8005, 2.8005, 0.0], [-0.0, 0.0, 3.969326], [2.8005, 2.8005, 3.969326], [2.799764, -5.3e-05, 1.984663], [-0.00063, 2.799992, 1.984663], [2.801236, 5.3e-05, 5.95399], [0.00063, 2.801008, 5.95399]]}}, {"material": "AgTaO₃", "is_an_ordered_model_of_an_alloy": false, "strains_along_the_cell_vectors_in_the_plane_percent": [0.85, 0.85], "principal_strains_in_the_plane_percent": [0.85, 0.85], "strain_along_the_growth_percent": -0.47, "mean_bonds_A": {"Ta–O": 1.995}, "mean_B_O_B_angles_degrees": {"in the plane": 163.7, "across the plane": 160.3}, "electronic_permittivity_r2scan": 5.93, "share_of_exact_exchange": 0.169, "orbitals_of_the_edges_r2scan": {"valence": {"O 2p": 0.445, "Ag 4d": 0.551}, "conduction": {"Ta 5d": 1.0}}, "gap_eV": {"r²SCAN": 2.294, "HSE06": 3.4, "dielectric-dependent hybrid": 3.402, "that hybrid with spin–orbit coupling": 3.28}, "structure_before_relaxing_A": {"symbols": ["O", "O", "O", "O", "O", "O", "O", "O", "O", "O", "O", "O", "Ta", "Ta", "Ta", "Ta", "Ag", "Ag", "Ag", "Ag"], "cell": [[5.601, 0.0, 0.0], [0.0, 5.601, 0.0], [0.0, 0.0, 7.81439]], "positions": [[1.260225, 1.540275, -0.195373], [4.060725, 1.260225, 0.195373], [1.540275, 4.340775, -0.195373], [4.340775, 4.060725, 0.195373], [0.280031, 0.0, 1.953597], [2.520469, 2.8005, 1.953597], [1.540275, 1.260225, 4.102568], [4.340775, 1.540275, 3.711822], [1.260225, 4.060725, 4.102568], [4.060725, 4.340775, 3.711822], [-0.280031, 0.0, 5.860792], [3.080531, 2.8005, 5.860792], [0.0, 0.0, 0.0], [2.8005, 2.8005, 0.0], [0.0, 0.0, 3.907195], [2.8005, 2.8005, 3.907195], [2.8005, 0.0, 1.953597], [0.0, 2.8005, 1.953597], [2.8005, 0.0, 5.860792], [0.0, 2.8005, 5.860792]]}, "structure_after_relaxing_A": {"symbols": ["O", "O", "O", "O", "O", "O", "O", "O", "O", "O", "O", "O", "Ta", "Ta", "Ta", "Ta", "Ag", "Ag", "Ag", "Ag"], "cell": [[5.601, 0.0, 0.0], [0.0, 5.601, 0.0], [0.0, 0.1029, 7.816765]], "positions": [[1.288426, 1.613581, 7.580333], [4.088926, 1.289819, 0.236432], [1.512074, 4.414081, 7.580333], [4.312574, 4.090319, 0.236432], [0.339712, 0.025725, 1.954191], [2.460788, 2.826225, 1.954191], [1.512074, 1.341269, 4.144815], [4.312574, 1.562131, 3.671951], [1.288426, 4.141769, 4.144815], [4.088926, 4.362631, 3.671951], [5.261288, 0.077175, 5.862574], [3.140212, 2.877675, 5.862574], [0.0, 0.0, -0.0], [2.8005, 2.8005, -0.0], [0.0, 0.05145, 3.908383], [2.8005, 2.85195, 3.908383], [2.805742, 0.025725, 1.954191], [-0.005242, 2.826225, 1.954191], [2.795258, 0.077175, 5.862574], [0.005242, 2.877675, 5.862574]]}}], "superlattice": {"thicknesses_A": {"AgTaO₃": 21.5, "K₀.₅Na₀.₅TaO₃": 25.8}, "atoms_held": [1, 3, 6, 8, 11, 14, 17, 20, 23, 26, 29, 31, 34, 36, 39, 42, 45, 48, 51, 53, 56, 59, 63, 66, 70, 73, 76, 79, 82, 85, 89, 92, 95, 98, 102, 105, 108, 111, 115, 118], "structure_before_relaxing_A": {"symbols": ["O", "O", "O", "O", "O", "O", "O", "O", "O", "O", "O", "O", "O", "O", "O", "O", "O", "O", "O", "O", "O", "O", "O", "O", "O", "O", "O", "O", "O", "O", "O", "O", "O", "Ta", "Ta", "Ta", "Ta", "Ta", "Ta", "Ta", "Ta", "Ta", "Ta", "Ta", "Ag", "Ag", "Ag", "Ag", "Ag", "Ag", "Ag", "Ag", "Ag", "Ag", "Ag", "O", "O", "O", "O", "O", "O", "O", "O", "O", "O", "O", "O", "O", "O", "O", "O", "O", "O", "O", "O", "O", "O", "O", "O", "O", "O", "O", "O", "O", "O", "O", "O", "O", "O", "O", "O", "O", "O", "O", "Ta", "Ta", "Ta", "Ta", "Ta", "Ta", "Ta", "Ta", "Ta", "Ta", "Ta", "Ta", "Ta", "K", "K", "K", "Na", "Na", "Na", "K", "K", "K", "K", "Na", "Na", "Na"], "cell": [[5.601, 0.0, 0.0], [0.0, 5.601, 0.0], [0.0, 0.282975, 47.296726]], "positions": [[1.288426, 1.793656, 47.060294], [1.288426, 1.613581, 7.580333], [1.288426, 1.716481, 15.397098], [4.088926, 1.392719, 8.053197], [4.088926, 1.495619, 15.869962], [1.512074, 4.594156, 47.060294], [1.512074, 4.414081, 7.580333], [1.512074, 4.516981, 15.397098], [4.312574, 4.193219, 8.053197], [4.312574, 4.296119, 15.869962], [0.339712, 0.025725, 1.954191], [0.339712, 0.128625, 9.770956], [0.339712, 0.231525, 17.587721], [2.460788, 2.826225, 1.954191], [2.460788, 2.929125, 9.770956], [2.460788, 3.032025, 17.587721], [1.512074, 1.341269, 4.144815], [1.512074, 1.444169, 11.96158], [1.512074, 1.547069, 19.778345], [4.312574, 1.562131, 3.671951], [4.312574, 1.665031, 11.488716], [4.312574, 1.767931, 19.305481], [1.288426, 4.141769, 4.144815], [1.288426, 4.244669, 11.96158], [1.288426, 4.347569, 19.778345], [4.088926, 4.362631, 3.671951], [4.088926, 4.465531, 11.488716], [4.088926, 4.568431, 19.305481], [5.261288, 0.077175, 5.862574], [5.261288, 0.180075, 13.679339], [3.140212, 2.877675, 5.862574], [3.140212, 2.980575, 13.679339], [3.140212, 3.083475, 21.496104], [0.0, 0.0, -0.0], [0.0, 0.1029, 7.816765], [0.0, 0.2058, 15.63353], [2.8005, 2.9034, 7.816765], [2.8005, 3.0063, 15.63353], [0.0, 0.05145, 3.908383], [0.0, 0.15435, 11.725148], [0.0, 0.25725, 19.541913], [2.8005, 2.85195, 3.908383], [2.8005, 2.95485, 11.725148], [2.8005, 3.05775, 19.541913], [2.805742, 0.025725, 1.954191], [2.805742, 0.128625, 9.770956], [2.805742, 0.231525, 17.587721], [5.595758, 2.826225, 1.954191], [5.595758, 2.929125, 9.770956], [5.595758, 3.032025, 17.587721], [2.795258, 0.077175, 5.862574], [2.795258, 0.180075, 13.679339], [0.005242, 2.877675, 5.862574], [0.005242, 2.980575, 13.679339], [0.005242, 3.083475, 21.496104], [1.388166, 1.695292, 23.480685], [1.388166, 1.695292, 31.419338], [1.388166, 1.695292, 39.357991], [4.212472, 1.694933, 23.480354], [4.212472, 1.694933, 31.419007], [4.212472, 1.694933, 39.35766], [4.212472, 1.694933, 47.296313], [1.388528, 4.472017, 23.481179], [1.388528, 4.472017, 31.419832], [1.388528, 4.472017, 39.358485], [4.212834, 4.471658, 23.480848], [4.212834, 4.471658, 31.419501], [4.212834, 4.471658, 39.358154], [4.212834, 4.188683, 8.1e-05], [5.60022, 0.282851, 25.46543], [5.60022, 0.282851, 33.404083], [5.60022, 0.282851, 41.342736], [2.800655, 3.082929, 25.46543], [2.800655, 3.082929, 33.404083], [2.800655, 3.082929, 41.342736], [1.388166, 1.695292, 27.450175], [1.388166, 1.695292, 35.388828], [1.388166, 1.695292, 43.327481], [4.212472, 1.694933, 27.450506], [4.212472, 1.694933, 35.389159], [4.212472, 1.694933, 43.327812], [1.388528, 4.472017, 27.449681], [1.388528, 4.472017, 35.388334], [1.388528, 4.472017, 43.326987], [4.212834, 4.471658, 27.450012], [4.212834, 4.471658, 35.388665], [4.212834, 4.471658, 43.327318], [0.00078, 0.283099, 21.496104], [0.00078, 0.283099, 29.434757], [0.00078, 0.283099, 37.37341], [0.00078, 0.283099, 45.312063], [2.800345, 3.084021, 29.434757], [2.800345, 3.084021, 37.37341], [2.800345, 3.084021, 45.312063], [-0.0, 0.282975, 23.480767], [-0.0, 0.282975, 31.41942], [-0.0, 0.282975, 39.358073], [2.8005, 3.083475, 23.480767], [2.8005, 3.083475, 31.41942], [2.8005, 3.083475, 39.358073], [2.8005, 2.8005, 0.0], [-0.0, 0.282975, 27.450093], [-0.0, 0.282975, 35.388746], [-0.0, 0.282975, 43.327399], [2.8005, 3.083475, 27.450093], [2.8005, 3.083475, 35.388746], [2.8005, 3.083475, 43.327399], [2.799764, 0.282922, 25.46543], [2.799764, 0.282922, 33.404083], [2.799764, 0.282922, 41.342736], [5.60037, 3.082967, 25.46543], [5.60037, 3.082967, 33.404083], [5.60037, 3.082967, 41.342736], [2.801236, 0.283028, 21.496104], [2.801236, 0.283028, 29.434757], [2.801236, 0.283028, 37.37341], [2.801236, 0.283028, 45.312063], [0.00063, 3.083983, 29.434757], [0.00063, 3.083983, 37.37341], [0.00063, 3.083983, 45.312063]]}, "structure_after_relaxing_A": {"symbols": ["O", "O", "O", "O", "O", "O", "O", "O", "O", "O", "O", "O", "O", "O", "O", "O", "O", "O", "O", "O", "O", "O", "O", "O", "O", "O", "O", "O", "O", "O", "O", "O", "O", "Ta", "Ta", "Ta", "Ta", "Ta", "Ta", "Ta", "Ta", "Ta", "Ta", "Ta", "Ag", "Ag", "Ag", "Ag", "Ag", "Ag", "Ag", "Ag", "Ag", "Ag", "Ag", "O", "O", "O", "O", "O", "O", "O", "O", "O", "O", "O", "O", "O", "O", "O", "O", "O", "O", "O", "O", "O", "O", "O", "O", "O", "O", "O", "O", "O", "O", "O", "O", "O", "O", "O", "O", "O", "O", "O", "Ta", "Ta", "Ta", "Ta", "Ta", "Ta", "Ta", "Ta", "Ta", "Ta", "Ta", "Ta", "Ta", "K", "K", "K", "Na", "Na", "Na", "K", "K", "K", "K", "Na", "Na", "Na"], "cell": [[5.601, 0.0, 0.0], [0.0, 5.601, 0.0], [0.0, 0.282975, 47.296726]], "positions": [[1.259146, 1.800322, 47.082691], [1.288426, 1.613581, 7.580333], [1.244017, 1.759731, 15.423751], [4.088926, 1.392719, 8.053197], [4.040622, 1.446027, 15.864128], [1.464912, 4.554879, 47.157523], [1.512074, 4.414081, 7.580333], [1.558284, 4.560352, 15.396923], [4.312574, 4.193219, 8.053197], [4.366961, 4.242448, 15.841065], [0.274428, 0.012818, 1.951851], [0.339712, 0.128625, 9.770956], [0.284636, 0.234169, 17.580785], [2.525868, 2.765677, 1.956266], [2.460788, 2.929125, 9.770956], [2.518907, 3.109966, 17.57472], [1.559942, 1.296598, 4.130969], [1.512074, 1.444169, 11.96158], [1.487032, 1.573851, 19.641272], [4.370206, 1.6227, 3.700396], [4.312574, 1.665031, 11.488716], [4.289891, 1.774769, 19.389314], [1.238675, 4.097366, 4.110973], [1.288426, 4.244669, 11.96158], [1.260312, 4.343528, 19.748367], [4.032195, 4.42095, 3.680109], [4.088926, 4.465531, 11.488716], [4.058621, 4.605211, 19.402853], [5.269865, 0.063284, 5.862073], [5.261288, 0.180075, 13.679339], [3.128078, 2.875924, 5.861666], [3.140212, 2.980575, 13.679339], [2.97277, 3.054601, 21.513846], [0.004919, 0.076219, -0.011767], [0.0, 0.1029, 7.816765], [0.012538, 0.104753, 15.626255], [2.8005, 2.9034, 7.816765], [2.798272, 2.910319, 15.630107], [0.010895, 0.159761, 3.909179], [0.0, 0.15435, 11.725148], [0.002107, 0.192961, 19.538182], [2.792445, 2.957234, 3.905679], [2.8005, 2.95485, 11.725148], [2.787619, 2.999733, 19.534837], [2.804598, 0.079721, 1.940209], [2.805742, 0.128625, 9.770956], [2.803298, 0.185909, 17.585295], [5.582822, 2.89229, 1.928773], [5.595758, 2.929125, 9.770956], [5.59088, 2.976294, 17.601709], [2.805336, 0.095722, 5.871339], [2.795258, 0.180075, 13.679339], [-0.003603, 2.899319, 5.869863], [0.005242, 2.980575, 13.679339], [0.002227, 3.025671, 21.544245], [1.411077, 1.67568, 23.462601], [1.388166, 1.695292, 31.419338], [1.387589, 1.693038, 39.336964], [4.224279, 1.69815, 23.606642], [4.212472, 1.694933, 31.419007], [4.210345, 1.695206, 39.375711], [4.063158, 1.547446, 47.410766], [1.387978, 4.462798, 23.431806], [1.388528, 4.472017, 31.419832], [1.383947, 4.469842, 39.341279], [4.195912, 4.489805, 23.566344], [4.212834, 4.471658, 31.419501], [4.209635, 4.471716, 39.379509], [4.292831, 4.079036, 0.103005], [5.659652, 0.267832, 25.478408], [5.60022, 0.282851, 33.404083], [5.649533, 0.278567, 41.34315], [2.727539, 3.093581, 25.477501], [2.800655, 3.082929, 33.404083], [2.735245, 3.076491, 41.343384], [1.385979, 1.691642, 27.479929], [1.388166, 1.695292, 35.388828], [1.384934, 1.697084, 43.395924], [4.211996, 1.692452, 27.423537], [4.212472, 1.694933, 35.389159], [4.202341, 1.67763, 43.27087], [1.387281, 4.468411, 27.494326], [1.388528, 4.472017, 35.388334], [1.395381, 4.469158, 43.383711], [4.211436, 4.466991, 27.437134], [4.212834, 4.471658, 35.388665], [4.227447, 4.45573, 43.250651], [-0.115225, 0.340015, 21.516594], [-0.015812, 0.287222, 29.439106], [0.00078, 0.283099, 37.37341], [-0.114261, 0.225624, 45.307424], [2.820856, 3.077774, 29.43889], [2.800345, 3.084021, 37.37341], [2.955411, 3.087725, 45.310154], [-0.007875, 0.252536, 23.498422], [0.0, 0.282975, 31.41942], [0.004681, 0.289476, 39.358134], [2.808213, 3.05107, 23.499246], [2.8005, 3.083475, 31.41942], [2.797246, 3.087949, 39.358555], [2.781925, 2.865758, -0.010615], [0.000759, 0.273171, 27.45787], [0.0, 0.282975, 35.388746], [-0.001789, 0.315875, 43.326913], [2.794145, 3.07625, 27.458001], [2.8005, 3.083475, 35.388746], [2.811582, 3.113569, 43.326722], [2.798535, 0.271143, 25.4866], [2.799764, 0.282922, 33.404083], [2.802031, 0.290604, 41.339336], [5.605843, 3.050124, 25.483969], [5.60037, 3.082967, 33.404083], [5.613596, 3.12514, 41.341129], [2.795109, 0.236389, 21.5322], [2.800659, 0.280274, 29.440013], [2.801236, 0.283028, 37.37341], [2.796759, 0.318543, 45.292708], [-0.007068, 3.076008, 29.440894], [0.00063, 3.083983, 37.37341], [-0.002677, 3.20913, 45.293539]]}}, "run_times": ["r²SCAN relaxation of a strained layer in the DFT code, 4 runs (20 atoms): 18 to 119 s each on 16 vCPUs (AMD EPYC, Intel Xeon).", "r²SCAN bands and permittivity of a strained layer in the DFT code, 2 runs (20 atoms): 58 to 99 s each on 16 vCPUs (AMD EPYC, Intel Xeon).", "r²SCAN, HSE06, dielectric-dependent hybrid and spin–orbit levels of a strained layer in the DFT code, 2 runs (20 atoms): 108 to 435 s each on 16 vCPUs (AMD EPYC, Intel Xeon).", "r²SCAN relaxation of the superlattice (120 atoms): 414 s on 16 vCPUs (Intel Xeon)."]}